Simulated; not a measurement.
{"formula": "FeTa4Te4", "space_group": "Pbam", "property": "Bader charges", "method": {"name": "r²SCAN+rVV10, with Bader's analysis of the density", "program": "our DFT code", "known_error": "In our tests on over 100 crystals, our DFT code's and VASP's mean charges of an element differed by 0.01 e in the median, and by about 0.3 e at most, in perchlorates, where our DFT code's match a calculation with all the electrons."}, "notes": ["A Bader charge is not an oxidation state: in a salt it's usually smaller, and in an alloy it also counts how the atoms share the space.", "Our own script averages the atoms' charges, and gives any maximum of the density on a bond between two like atoms of a non-metal or metalloid to those atoms.", "Electrons between the atoms, as in an electride, count as an atom's unless the density has a maximum there.", "The values leave out spin–orbit coupling.", "The remaining notes are on the crystal's structure and ground state.", "r²SCAN+rVV10 can give a metal moments that are too large, or that the real one lacks, and can choose the wrong order."], "caution": "The crystal's structure or ground state is in some doubt; see the notes after the results.", "values": {"mean_charges_e": {"Fe": -1.02, "Ta": 1.01, "Te": -0.75}, "mean_basin_volumes_Å3": {"Fe": 13.1, "Ta": 15.6, "Te": 39.7}}, "structure": {"cell": {"a": 10.6, "b": 18.457, "c": 4.81}, "sites": [["Fe", "4e", 0, 0, 0.25], ["Ta", "4g", 0.0647, 0.118, 0], ["Ta", "4g", 0.2073, 0.9637, 0], ["Ta", "4h", 0.1005, 0.8908, 0.5], ["Ta", "4h", 0.192, 0.0581, 0.5], ["Te", "4g", 0.1727, 0.8116, 0], ["Te", "4g", 0.1678, 0.6002, 0], ["Te", "4h", 0.1088, 0.2048, 0.5], ["Te", "4h", 0.1435, 0.4358, 0.5]], "relaxed_in": "r²SCAN+rVV10", "starting_structure": "a calculated one from the Materials Project"}, "ground_state": {"method": "r²SCAN+rVV10", "program": "our DFT code", "energy_above_hull_meV_per_atom": 0, "magnetic_order": "antiferromagnetic"}, "notes_on_the_results": {"notes": ["The remaining notes are on the crystal's structure and ground state.", "Against the structure on which the magnetic orders were first compared, the lowest one's relaxation strains the crystal by up to 1.2% and shifts atoms by up to 0.05 Å."]}, "run_times": {"this_property": ["Our DFT code, r²SCAN+rVV10 single point with Bader charges (36 atoms, 96 k-points, spin-polarised): 16 min on 16 vCPUs (AMD EPYC)."]}}